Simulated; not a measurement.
{"formula": "In3(PO4)2", "space_group": "I-43d", "property": "band gap under pressure", "method": {"name": "r²SCAN, from cells of slightly less and more volume with the shape and atoms relaxed, at 0 K", "program": "dft", "known_error": "In our tests of r²SCAN on nine mostly stiff crystals without moments, the gap's dE/d ln V was on average 1.0 eV from the measured one and its dE/dP 7 meV per GPa, though a soft crystal's error per GPa can be many times that."}, "notes": ["The remaining notes are on the crystal's structure and ground state.", "The gap in r²SCAN is typically 20 to 30% too narrow, by our tests."], "caution": "Some of these results are doubtful; see the notes after them.", "structure": {"cell": {"a": 11.165}, "sites": [["In", "24d", 0.2558, 0, 0.25], ["P", "16c", 0.0452, 0.0452, 0.0452], ["O", "16c", 0.214, 0.214, 0.214], ["O", "48e", 0.0376, 0.3812, 0.1263]], "relaxed_in": "r²SCAN", "starting_structure": "a measured one from the Crystallography Open Database"}, "values": {"gap_slope_with_pressure_meV_per_GPa": 22.9, "gap_slope_with_log_volume_eV": -1.87, "least_direct_gap_slope_with_log_volume_eV": -1.87, "hydrostatic_bulk_modulus_GPa": 81.5}, "ground_state": {"method": "r²SCAN", "program": "dft", "energy_above_hull_meV_per_atom": 0, "band_gap_eV": 3.76, "magnetic_order": "none"}, "notes_on_the_results": {"notes": ["With 2% less and more volume (steps of 0.02 in ln V), and the shape and atoms relaxed, the pressure changes by +1.73 and −1.53 GPa, which is a bulk modulus of 81.5 GPa.", "The r²SCAN gap changes by +39 meV when squeezed and by −35 meV when stretched, so dE/d ln V is −1.87 eV and dE/dP is 22.9 meV per GPa.", "The gap stays direct, so the least direct gap has nearly the same slope.", "Its elastic constants give a hydrostatic bulk modulus of 74.5 GPa instead, so the modulus and any slopes are rough."]}, "run_times": {"this_property": ["r²SCAN relaxation in a fixed cell, 3 runs (52 atoms, 4×4×4 k-mesh): from 38 s (4 steps) to 55 s (5 steps) on 16 vCPUs (AMD EPYC), summing to 2.3 min.", "r²SCAN single point with band energies, 6 runs (52 atoms, 3×3×3 k-mesh, bands at 16 k-points): 22 to 33 s each on 16 vCPUs (AMD EPYC), summing to 2.5 min.", "Together these used 77 vCPU-minutes."]}}